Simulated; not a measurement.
{"formula": "Sr2Cu(AsO4)2", "space_group": "C2/m", "property": "surface energy and band edges", "of": {"face": "(0 0 1)", "termination": "O, with O at 0.18 Å and Sr at 0.62 Å beneath it as cut"}, "method": {"name": "r²SCAN on a slab, with HSE06 for the band edges that are marked so", "program": "dft", "known_error": "Magnets with a gap are untested, and on ten faces of other crystals ionisation energies were on average 0.8 eV too low in r²SCAN and 0.4 eV off in HSE06, and up to 1.7 and 1.1 too low."}, "notes": ["The slab was started in the crystal's magnetic order, and no other was tried at the face.", "The moments are sizes, for each element's outermost atoms, however deep those lie. Each is within a sphere whose radius is about 0.4 of its atom's shortest bond, so a change in that bond at the face changes the value by that alone.", "The cut breaks 12.9 Sr–O (2.51 to 3.12 Å) bonds per nm², for the two new faces together.", "The slab's atoms weren't shaken in DFT, so any distortion that orders the orbitals at the face may have been missed. In our tests with a U on six faces whose ions have a choice of orbitals, shaking lowered two surface energies, by 12 and 23%.", "The slab is bare and stoichiometric. A learned potential (PET-OMat) chose its cut and starting positions, from which r²SCAN relaxed it, with its middle held. A reconstruction may have been missed.", "The remaining notes are on the crystal's structure and ground state.", "r²SCAN can choose the wrong magnetic order, or give one to a crystal that really has none."], "caution": "The crystal's structure or ground state is in some doubt; see the notes after the results.", "values": {"surface_energy_J_per_m2": 0.39, "ionisation_energy_eV": 6.36, "electron_affinity_eV": 4.49, "ionisation_energy_hse06_eV": 7.58, "electron_affinity_hse06_eV": 3.36, "gap_at_face_eV": 1.87, "tensile_surface_stress_averaged_over_directions_N_per_m": 0.7, "outer_atoms_move_out_from_slab_middle_A": {"O": -0.09}, "moment_within_spheres_of_topmost_atoms_μB": {"Cu": 0.67}, "their_moment_within_spheres_in_the_crystal_μB": {"Cu": 0.68}}, "structure": {"cell": {"a": 11.817, "b": 5.251, "c": 6.806, "beta": 108.71}, "sites": [["Sr", "4i", 0.3316, 0, 0.2761], ["Cu", "2a", 0, 0, 0], ["As", "4i", 0.3555, 0, 0.7871], ["O", "4i", 0.214, 0, 0.627], ["O", "4i", 0.4518, 0, 0.6553], ["O", "8j", 0.1294, 0.2437, 0.0506]], "relaxed_in": "r²SCAN", "starting_structure": "a calculated one, made by putting other elements into a structure from the Materials Project or the Crystallography Open Database and relaxing it with the learned potential PET-OMat", "slab": {"atoms": 78, "thickness_A": 19.3, "surface_cell": {"a": 6.47, "b": 9.85, "gamma": 102.9}}}, "ground_state": {"method": "r²SCAN", "program": "dft", "energy_above_hull_meV_per_atom": 8, "magnetic_order": "antiferromagnetic"}, "notes_on_the_results": {"notes": ["The remaining notes are on the crystal's structure and ground state.", "Without a U, the gap in r²SCAN of a compound with moments on an open d shell can be several times too narrow."]}, "run_times": {"this_property": ["The learned potential PET-OMat, first guess at the structure, which DFT may not use (26 atoms): 10 s on 4 vCPUs (AMD EPYC).", "The learned potential PET-OMat, screening and relaxations of candidate slabs, 4 runs: from 2.9 min (at most 96 atoms, 1 face) to 14 min (at most 200 atoms, 5 faces) on 16 vCPUs, summing to 25 min.", "r²SCAN relaxation in a fixed cell, 6 runs (6 k-points, spin-polarised, cell with vacuum): from 53 s (52 atoms, 5 steps) to 1.8 min (78 atoms, 5 steps) on 16 vCPUs (AMD EPYC), summing to 8.5 min.", "r²SCAN single point, 12 runs (spin-polarised): from 12 s (26 atoms, 30 k-points) to 1.7 min (78 atoms, 12 k-points, cell with vacuum) on 16 vCPUs (AMD EPYC), summing to 8.3 min.", "r²SCAN single point with band energies, 4 runs (spin-polarised): from 12 s (26 atoms, 18 k-points, bands at 1 k-point) to 3.1 min (78 atoms, 9 k-points, bands at 17 k-points, cell with vacuum) on 16 vCPUs (AMD EPYC), summing to 8.3 min.", "HSE06 single point with band energies (26 atoms, 18 k-points, bands at 4 k-points, spin-polarised): 50 s on 16 vCPUs (AMD EPYC).", "HSE06 single point, 3 runs (52 atoms, 4 k-points, spin-polarised, cell with vacuum): 1.9 to 3.0 min each on 16 vCPUs (AMD EPYC), summing to 6.8 min.", "Together these used 15 vCPU-hours.", "These runs were for 3 cuts of its faces together."]}}